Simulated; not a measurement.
{"formula": "Ca2MgBi2", "space_group": "Ibam", "property": "effective masses", "method": {"name": "r²SCAN+rVV10 without spin–orbit coupling or phonons, as the bare bands' conductivity masses, averaged over each edge's carriers at 300 K", "program": "The DFT code and BoltzTraP2 26.3.1"}, "notes": ["A carrier's mass is the harmonic mean over directions.", "The distance to the next band is the least at one k-point, among the states within 0.1 eV of the edge.", "Spin–orbit coupling on its heavy atoms can change the masses markedly.", "The remaining notes are on the crystal's structure and ground state.", "The ground state's two gaps alone don't show whether spin–orbit coupling has inverted the bands.", "Without spin–orbit coupling, the gap in r²SCAN+rVV10 of a compound of Pb, Bi or Po can be far wider than the real one, as it is in PbTe and Bi₂Te₃.", "With spin–orbit coupling a gap in r²SCAN+rVV10 is usually too narrow, unless the bands are inverted, so it needn't be nearer the real one than the gap without."], "caution": "Some of these results are doubtful; see the notes after them.", "structure": {"cell": {"a": 7.472, "b": 12.992, "c": 6.551}, "sites": [["Ca", "8j", 0.1703, 0.3643, 0], ["Mg", "4a", 0, 0, 0.25], ["Bi", "8j", 0.2403, 0.1213, 0]], "relaxed_in": "r²SCAN+rVV10", "starting_structure": "a calculated one from the Alexandria database"}, "values": {"electron_mass_mₑ": 0.56, "electron_masses_by_direction_mₑ": {"along a": 0.43, "along c": 0.43, "along b": 1.5}, "electron_density_of_states_mass_mₑ": 0.65, "effective_density_of_conduction_states_at_300_K_per_cm3": 1.3e+19, "conduction_bottom_at": "Γ", "distance_to_the_next_conduction_band_eV": 0.2, "hole_mass_mₑ": 0.44, "hole_masses_by_direction_mₑ": {"along c": 0.29, "along b": 0.4, "along a": 1.2}, "hole_density_of_states_mass_mₑ": 0.51, "effective_density_of_valence_states_at_300_K_per_cm3": 9.2e+18, "valence_top_at": "Γ", "distance_to_the_next_valence_band_eV": 0.01}, "ground_state": {"method": "r²SCAN+rVV10", "program": "dft", "energy_above_hull_meV_per_atom": 51, "magnetic_order": "none"}, "notes_on_the_results": {"notes": ["The remaining notes are on the crystal's structure and ground state.", "The crystal lies 51 meV per atom above another structure of this formula, one from OQMD in space group Cmc2_1."], "on_the_method": {"known_error": "Spin–orbit coupling takes much of this crystal's gap, so these masses can be far off, which our tests don't cover."}}, "run_times": {"this_property": ["r²SCAN+rVV10 single point with band energies (10 atoms, 32 k-points, bands at 40 k-points): 29 s on 4 vCPUs (Intel Xeon).", "r²SCAN+rVV10 single point with band energies, 5 runs (10 atoms, 32 k-points): from 12 s (bands at 186 k-points) to 18 s (bands at 320 k-points) on 16 vCPUs, summing to 79 s.", "BoltzTraP2, band interpolation and Boltzmann transport (10 atoms, 7 bands, 610 irreducible k-points): 15 s on 4 vCPUs (Intel Xeon).", "Together these used 24 vCPU-minutes."]}}